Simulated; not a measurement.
{"material": "Hf0.5Zr0.5O2 with Ba on 3.12% of the cation sites and compensating vacancies on 1.56% of the O sites, as a (001) film at 0% biaxial strain", "series": ["Hf0.5Zr0.5O2 with 1 X on cation sites and 1 anion vacancy, in a cell of 32 formula units, as a (001) film at 0% strain: the element X changes", "Fluorite oxides with 1 Ba on cation sites and 1 anion vacancy, in a cell of 32 formula units, as a (001) film at 0% strain: the host changes", "Hf0.5Zr0.5O2 with n Ba on cation sites and n anion vacancies, in a cell of 32 formula units, as a (001) film at 0% strain: the number n changes", "Hf0.5Zr0.5O2 with 1 Ba on cation sites and 1 anion vacancy, in a cell of 32 formula units, as a (001) film: the strain changes"], "method": "Plane-wave PAW DFT in our DFT code, with static nuclei, in a neutral periodic cell of 32 formula units, Zr16Hf15BaO63. Structures were searched with the learned potential PET-MAD, which also proposed the steps, and relaxed on r²SCAN+rVV10's forces at the k-point (¼, ¼, ¼). Values in r²SCAN, PBEsol and LDA are each relaxed again in that functional, on its own lattice, and HSE06's are single points on the r²SCAN+rVV10 structures. Energies, gaps and charges are taken on four k-points that include Γ, after a search for lower electronic states, which also tries spin in the main method, and in the others if the gap is narrow. A gap is between the last filled and the first empty level there, a defect's included. The smooth cutoff is centred at 570 eV, or 510 eV in HSE06. The film is a bulk cell with no surfaces, whose plane is held at this strain from the same composition's stress-free polar phase (positive is tensile). It can stretch and shear out of that plane. The polar phase's long axis is a, its polar and spacer layers alternate along b, and its polar axis is c. Space groups are those of the pure oxides. Each phase was tested for a plateau by relaxing its atoms further, towards 0.001 eV/Å, and then its cell if they moved, and any fall of over 0.5 meV per formula unit was kept. The cations are in one fixed quasi-random arrangement. Coordinations are Hoppe's effective ones, with their weighted bond lengths. PET-MAD tried each compensating vacancy or guest anion on each site in turn, separately in each stress-free phase. The search for the tetragonal phase leans against forms in which Hf and Zr lose their eighth bond, and of two searches for a sevenfold phase, one that keeps it whole is preferred to one that half collapses. Each rival phase is clamped to the same plane, in the lowest of the orientations that fit it best. The polar phase has the film's named orientation, and is listed again in its own lowest one, which is the fair match for its rivals. Lattices are in the first one's axes. The orientations that are tried follow the pure phase's shape and symmetry, so with dopants or vacancies an untried one can lie lower. The other methods keep the main one's orientations, which needn't be their lowest, as the functionals differ in how far they favour a denser one. A phase that wasn't found may last in an orientation that fits less well. Two cells' levels are lined up by the mean electrostatic potential at their O atoms. There is no vibrational, surface or interface energy.", "known_errors": ["The checks against measurements give mean differences, for r²SCAN+rVV10 unless another method is named. Our marks were set beforehand. A value's is in brackets, and changes between compositions or stresses have to be within 50% of their size, with 80% going the right way.", "The polar phase's lattice constants, against measured ones of HfO2 with Ce, Y or Zr and of ZrO2: 0.6% off on 16 values (mark 1%). This met our marks.", "The HSE06 gap, against a film of Hf0.5Zr0.5O2: 6% too high on 1 value (mark 10%). This met our marks.", "The tetragonal phase's energy over the monoclinic's at 0 K, against the heats of that change in hot HfO2 and ZrO2: 28% too high on 2 values (mark 30%); the change is 98% off. This missed our marks.", "Whether the dopants with which one lab found a high remanent polarisation (Y, La, Sr, Ba, Nd, Sm and Er) favour polar over monoclinic HfO2, at 6.25%, more than those with a low one (Al, Ga, In, Mg, Co and Ni): 42 of 42 pairs go the right way. This met our marks. The order within either group wasn't tested.", "Which way HfO2's phases move with more Y, Sr, Ba, Mg or Ce, against experiment: 5 of 6 go the right way. This met our marks. The wrong one is Mg's.", "Other dopants weren't checked, nor the effects of vacancies or strain.", "VASP's r²SCAN+rVV10 differs by 6% on 23 energies (of 36 meV per formula unit on average).", "In undoped crystals, on 33 energies (of 47 meV per formula unit on average), the differences from the RPA are 6% for r²SCAN+rVV10, 33% for r²SCAN, 13% for PBEsol, 35% for LDA and 50% for HSE06.", "A doped cell's stress-free phases are searched twice, the second time harder. So a lower form may remain.", "Another quasi-random arrangement of the dopants changed 84 energies between phases by 24% on average, and 28 meV per formula unit at most."], "doubts": ["Some of these results are doubtful; see the notes after them."], "energy_over_the_polar_phase_meV_per_formula_unit": {"monoclinic (P2₁/c)": {"r²SCAN": -32.2, "PBEsol": -34.3, "LDA": -23.5, "HSE06": -39.4, "methods_agree_on_the_sign": "yes"}, "antipolar orthorhombic (Pbca)": {"r²SCAN+rVV10": -16.1, "r²SCAN": -13.4, "PBEsol": -13.4, "LDA": -14.5, "HSE06": -12.3, "methods_agree_on_the_sign": "yes"}, "tetragonal (P4₂/nmc)": {"methods_agree_on_the_sign": "yes"}, "best-oriented polar": {"r²SCAN+rVV10": 0.0, "r²SCAN": 0.0, "PBEsol": 0.0, "LDA": 0.0, "HSE06": 0.0, "methods_agree_on_the_sign": "too close to tell"}}, "lowest_of_these": {"r²SCAN+rVV10": "monoclinic", "r²SCAN": "monoclinic", "PBEsol": "monoclinic", "LDA": "monoclinic", "HSE06": "monoclinic"}, "changes": {"from": "Hf0.5Zr0.5O2 with Ba on 3.12% of the cation sites and compensating vacancies on 1.56% of the O sites, stress-free", "the monoclinic (P2₁/c) phase's energy over that of the polar phase in the film's named orientation, in meV per formula unit": {"r²SCAN+rVV10": 3.8, "r²SCAN": 6.4, "PBEsol": 4.9, "LDA": 3.8, "HSE06": 8.5, "methods_agree_on_the_sign": "yes"}, "the antipolar orthorhombic (Pbca) phase's energy over that of the polar phase in the film's named orientation, in meV per formula unit": {"r²SCAN+rVV10": 1.0, "r²SCAN": 1.1, "PBEsol": 0.9, "LDA": 0.9, "HSE06": 0.0, "methods_agree_on_the_sign": "too close to tell"}, "the tetragonal (P4₂/nmc) phase's energy over that of the polar phase in the film's named orientation, in meV per formula unit": {"methods_agree_on_the_sign": "yes", "note": "In the other case the tetragonal cell has lost many of its eighth bonds."}, "the polar phase's gap, in eV": {"r²SCAN+rVV10": 0.0, "r²SCAN": 0.0, "PBEsol": 0.0, "LDA": 0.01, "HSE06": 0.01, "methods_agree_on_the_sign": "too close to tell"}, "the polar phase's last filled and first empty levels, in eV": {"HSE06": [0.0, 0.0]}}, "phases": {"polar orthorhombic (Pca2₁)": {"search": "PET-MAD relaxed 17 starts, of which 17 kept this phase, and r²SCAN+rVV10 refined 1.", "r²SCAN+rVV10": {"a_b_c_A": [5.272, 5.043, 5.09], "angles_deg": [90.1, 90.2, 90.0], "volume_per_cation_site_A3": 33.83, "by_element": {"Ba": {"coordination": 7.0, "bond_A": 2.596, "bader_charge_e": 1.53}, "Hf": {"coordination": 6.7, "bond_A": 2.129, "bader_charge_e": 2.73}, "Zr": {"coordination": 6.6, "bond_A": 2.144, "bader_charge_e": 2.68}, "O": {"coordination": 3.3, "bond_A": 2.136, "bader_charge_e": -1.35}}, "mean_anion_shifts_from_fluorite_A": {"tetragonal_along_a": 0.353, "polar_along_c": 0.289, "antipolar_along_c": 0.286}, "mean_stress_in_the_plane_GPa": 0.1, "rms_shift_from_the_pure_phase_A": 0.13}, "r²SCAN": {"a_b_c_A": [5.288, 5.054, 5.106], "angles_deg": [90.0, 90.2, 90.0]}, "PBEsol": {"a_b_c_A": [5.262, 5.037, 5.084], "angles_deg": [90.0, 90.2, 90.0]}, "LDA": {"a_b_c_A": [5.217, 4.999, 5.04], "angles_deg": [90.0, 90.2, 90.0]}, "gap_eV": {"r²SCAN+rVV10": 4.32, "r²SCAN": 4.33, "PBEsol": 3.79, "LDA": 3.8, "HSE06": 5.41}, "lowest_sites_found": [{"what": "anion vacancy", "bonded_sites": ["Ba", "Hf", "Zr"], "nearest_dopant_A": 2.0}]}, "monoclinic (P2₁/c)": {"search": "PET-MAD relaxed 18 starts, of which 18 kept this phase, and r²SCAN+rVV10 refined 2.", "r²SCAN+rVV10": {"a_b_c_A": [5.272, 5.043, 5.272], "angles_deg": [98.4, 90.1, 90.0], "volume_per_cation_site_A3": 34.66, "by_element": {"Ba": {"coordination": 5.8, "bond_A": 2.552, "bader_charge_e": 1.53}, "Hf": {"coordination": 6.6, "bond_A": 2.124, "bader_charge_e": 2.71}, "Zr": {"coordination": 6.6, "bond_A": 2.138, "bader_charge_e": 2.68}, "O": {"coordination": 3.3, "bond_A": 2.132, "bader_charge_e": -1.35}}, "mean_stress_in_the_plane_GPa": -0.7}, "r²SCAN": {"a_b_c_A": [5.288, 5.054, 5.302], "angles_deg": [98.5, 90.1, 90.0]}, "PBEsol": {"a_b_c_A": [5.262, 5.037, 5.282], "angles_deg": [98.7, 90.1, 90.0]}, "LDA": {"a_b_c_A": [5.217, 4.999, 5.229], "angles_deg": [98.7, 90.1, 90.0]}, "gap_eV": {"r²SCAN+rVV10": 4.31, "r²SCAN": 4.29, "PBEsol": 3.73, "LDA": 3.73, "HSE06": 5.4}, "last_filled_and_first_empty_levels'_shifts_from_the_polar_phase_eV": {"HSE06": [0.01, 0.0]}, "lowest_sites_found": [{"what": "anion vacancy", "bonded_sites": ["Ba", "Hf", "Zr"], "nearest_dopant_A": 2.1}]}, "antipolar orthorhombic (Pbca)": {"search": "PET-MAD relaxed 18 starts, of which 18 kept this phase, and r²SCAN+rVV10 refined 2.", "r²SCAN+rVV10": {"a_b_c_A": [5.272, 5.043, 5.087], "angles_deg": [89.7, 89.9, 90.0], "volume_per_cation_site_A3": 33.81, "by_element": {"Ba": {"coordination": 7.3, "bond_A": 2.624, "bader_charge_e": 1.54}, "Hf": {"coordination": 6.7, "bond_A": 2.131, "bader_charge_e": 2.73}, "Zr": {"coordination": 6.7, "bond_A": 2.149, "bader_charge_e": 2.69}, "O": {"coordination": 3.3, "bond_A": 2.139, "bader_charge_e": -1.35}}, "mean_stress_in_the_plane_GPa": 1.5}, "r²SCAN": {"a_b_c_A": [5.288, 5.054, 5.103], "angles_deg": [89.7, 90.0, 90.0]}, "PBEsol": {"a_b_c_A": [5.262, 5.037, 5.081], "angles_deg": [89.7, 89.9, 90.0]}, "LDA": {"a_b_c_A": [5.217, 4.999, 5.036], "angles_deg": [89.7, 89.8, 90.0]}, "gap_eV": {"r²SCAN+rVV10": 4.39, "r²SCAN": 4.39, "PBEsol": 3.87, "LDA": 3.88, "HSE06": 5.52}, "last_filled_and_first_empty_levels'_shifts_from_the_polar_phase_eV": {"HSE06": [-0.08, 0.04]}, "lowest_sites_found": [{"what": "anion vacancy", "bonded_sites": ["Ba", "Hf", "Hf"], "nearest_dopant_A": 2.0}]}, "tetragonal (P4₂/nmc)": {"search": "PET-MAD relaxed 19 starts, of which 19 kept this phase, and r²SCAN+rVV10 refined 3.", "r²SCAN+rVV10": {"a_b_c_A": [5.272, 5.043, 5.122], "angles_deg": [89.3, 90.4, 90.0], "volume_per_cation_site_A3": 34.04, "by_element": {"Ba": {"coordination": 8.4, "bond_A": 2.633, "bader_charge_e": 1.55}, "Hf": {"coordination": 6.4, "bond_A": 2.122, "bader_charge_e": 2.73}, "Zr": {"coordination": 6.7, "bond_A": 2.156, "bader_charge_e": 2.69}, "O": {"coordination": 3.3, "bond_A": 2.143, "bader_charge_e": -1.36}}, "mean_stress_in_the_plane_GPa": 1.2, "rms_shift_from_the_pure_phase_A": 0.34, "share_of_Hf_and_Zr_with_eight_bonds_of_those_that_vacancies_allow": 0.41}, "r²SCAN": {"a_b_c_A": [5.288, 5.054, 5.139], "angles_deg": [89.1, 90.3, 90.0]}, "PBEsol": {"a_b_c_A": [5.262, 5.037, 5.115], "angles_deg": [89.2, 90.4, 90.0]}, "LDA": {"a_b_c_A": [5.217, 4.999, 5.066], "angles_deg": [89.4, 90.5, 90.0]}, "gap_eV": {"r²SCAN+rVV10": 4.44, "r²SCAN": 4.52, "PBEsol": 3.94, "LDA": 3.88, "HSE06": 5.58}, "last_filled_and_first_empty_levels'_shifts_from_the_polar_phase_eV": {"HSE06": [-0.02, 0.16]}, "lowest_sites_found": [{"what": "anion vacancy", "bonded_sites": ["Ba", "Hf", "Hf", "Hf"], "nearest_dopant_A": 2.4}]}, "best-oriented polar": {"search": "PET-MAD relaxed 18 starts, of which 18 kept this phase, and r²SCAN+rVV10 refined 2.", "r²SCAN+rVV10": {"a_b_c_A": [5.272, 5.043, 5.09], "angles_deg": [90.1, 90.2, 90.0], "volume_per_cation_site_A3": 33.83, "by_element": {"Ba": {"coordination": 7.0, "bond_A": 2.596, "bader_charge_e": 1.53}, "Hf": {"coordination": 6.7, "bond_A": 2.129, "bader_charge_e": 2.73}, "Zr": {"coordination": 6.6, "bond_A": 2.144, "bader_charge_e": 2.68}, "O": {"coordination": 3.3, "bond_A": 2.136, "bader_charge_e": -1.35}}, "mean_stress_in_the_plane_GPa": 0.1}, "r²SCAN": {"a_b_c_A": [5.288, 5.054, 5.106], "angles_deg": [90.0, 90.2, 90.0]}, "PBEsol": {"a_b_c_A": [5.262, 5.037, 5.084], "angles_deg": [90.0, 90.2, 90.0]}, "LDA": {"a_b_c_A": [5.217, 4.999, 5.04], "angles_deg": [90.0, 90.2, 90.0]}, "gap_eV": {"r²SCAN+rVV10": 4.32, "r²SCAN": 4.33, "PBEsol": 3.79, "LDA": 3.8, "HSE06": 5.41}, "last_filled_and_first_empty_levels'_shifts_from_the_polar_phase_eV": {"HSE06": [0.0, 0.0]}}, "non-polar orthorhombic (Pbcn)": {"not_found": "It wasn't found without stress, so it wasn't tried as a film."}}, "r²SCAN+rVV10_structure_of_the_polar_phase": {"cell_A": [[10.544, 0.0, 0.0], [0.0, 10.085, 0.0], [-0.041, -0.009, 10.181]], "fractional_positions": {"Ba": "0.9917 0.9675 0.9886", "Hf": "0.0198 0.0114 0.4987; 0.9856 0.2439 0.7500; 0.0191 0.5043 0.4979; 0.9844 0.7391 0.2611; 0.2673 0.2420 0.4992; 0.2721 0.7445 0.5021; 0.4822 0.2437 0.2497; 0.4848 0.2432 0.7505; 0.5118 0.5061 0.0017; 0.5177 0.5088 0.5026; 0.4832 0.7428 0.2532; 0.7356 0.0151 0.7458; 0.7645 0.2460 0.0007; 0.7701 0.2421 0.4989; 0.7468 0.7368 0.0133", "Zr": "0.9873 0.2402 0.2453; 0.0155 0.5176 0.0016; 0.9905 0.7348 0.7293; 0.2331 0.0112 0.2521; 0.2373 0.0130 0.7486; 0.2603 0.2395 0.9982; 0.2352 0.5111 0.2492; 0.2368 0.5077 0.7518; 0.2727 0.7439 0.0004; 0.5162 0.0130 0.0007; 0.5183 0.0130 0.4986; 0.4881 0.7434 0.7503; 0.7361 0.0153 0.2469; 0.7343 0.5060 0.2550; 0.7370 0.5080 0.7543; 0.7644 0.7452 0.5035", "O": "0.1357 0.1475 0.1292; 0.1193 0.1484 0.3769; 0.1331 0.1473 0.6211; 0.1248 0.1602 0.8666; 0.0661 0.4161 0.1793; 0.1843 0.4102 0.4303; 0.0679 0.4135 0.6788; 0.1849 0.4201 0.9348; 0.1318 0.6552 0.1262; 0.1188 0.6444 0.3779; 0.1379 0.6448 0.6219; 0.1127 0.6556 0.8739; 0.0702 0.9089 0.2227; 0.1916 0.9173 0.4500; 0.0640 0.9154 0.6923; 0.2093 0.9088 0.9240; 0.3850 0.1077 0.1236; 0.3692 0.1093 0.3750; 0.3865 0.1100 0.6241; 0.3705 0.1080 0.8735; 0.3174 0.3426 0.1821; 0.4344 0.3429 0.4311; 0.3179 0.3421 0.6793; 0.4321 0.3423 0.9274; 0.3850 0.6058 0.1272; 0.3682 0.6083 0.3763; 0.3871 0.6068 0.6251; 0.3679 0.6077 0.8755; 0.3220 0.8426 0.1823; 0.4373 0.8427 0.4300; 0.3219 0.8408 0.6805; 0.4509 0.8376 0.9340; 0.6299 0.1496 0.1236; 0.6194 0.1480 0.3730; 0.6353 0.1500 0.6235; 0.6142 0.1441 0.8741; 0.5660 0.4093 0.1799; 0.6830 0.4100 0.4324; 0.5689 0.4131 0.6837; 0.6827 0.4154 0.9331; 0.6275 0.6424 0.1329; 0.6152 0.6465 0.3806; 0.6377 0.6448 0.6310; 0.6144 0.6428 0.8814; 0.5747 0.9063 0.1769; 0.6874 0.9134 0.4300; 0.5708 0.9130 0.6800; 0.7098 0.9140 0.9304; 0.8718 0.1190 0.1286; 0.8716 0.1044 0.3758; 0.8860 0.1071 0.6223; 0.8543 0.1309 0.8626; 0.8192 0.3487 0.1765; 0.9329 0.3421 0.4264; 0.8176 0.3450 0.6732; 0.9277 0.3601 0.9200; 0.8785 0.6105 0.1256; 0.8663 0.6075 0.3778; 0.8851 0.6006 0.6239; 0.8688 0.6485 0.8792; 0.8263 0.8465 0.1728; 0.9380 0.8346 0.4454; 0.8214 0.8441 0.6851"}}, "notes_on_the_results": {"doubts": ["The cell that is listed as tetragonal is so only on average. It has distorted with the cell's own period, and only 41% of the Hf and Zr that could have eight bonds keep them. An undistorted tetragonal phase would lie higher."]}, "run_times": ["one phase's search with PET-MAD, and its r²SCAN+rVV10 relaxations in our DFT code, 5 runs (95 atoms): 437 to 1,236 s each on 4 vCPUs (AMD EPYC).", "one phase's search with PET-MAD, and its r²SCAN+rVV10 relaxations in our DFT code, 5 runs (95 atoms): 582 to 2,456 s each on 8 vCPUs (AMD EPYC).", "tighter r²SCAN+rVV10 relaxations of the phases in our DFT code, 6 runs (95 atoms): 61 to 178 s each on 8 vCPUs (AMD EPYC 9755, Intel Xeon).", "one phase's r²SCAN+rVV10 relaxations in our DFT code as a clamped film, with starts and steps from PET-MAD, 5 runs (95 atoms): 109 to 358 s each on 8 vCPUs (AMD EPYC, AMD EPYC 9755).", "r²SCAN+rVV10 single points in our DFT code, with a search for lower electronic states and Bader charges (95 atoms): 1,664 s on 8 vCPUs (AMD EPYC 9755).", "the phases, bands and saddle relaxed again in r²SCAN, in our DFT code, with steps from PET-MAD (95 atoms): 3,155 s on 8 vCPUs (AMD EPYC 9755).", "tighter r²SCAN relaxations of the phases in our DFT code (95 atoms): 274 s on 8 vCPUs (AMD EPYC 9755).", "r²SCAN single points in our DFT code, with a search for lower electronic states (95 atoms): 805 s on 8 vCPUs (AMD EPYC 9755).", "the phases, bands and saddle relaxed again in PBEsol, in our DFT code, with steps from PET-MAD (95 atoms): 4,126 s on 8 vCPUs (Intel Xeon Platinum 8488C).", "tighter PBEsol relaxations of the phases in our DFT code (95 atoms): 181 s on 8 vCPUs (AMD EPYC 9755).", "PBEsol single points in our DFT code, with a search for lower electronic states (95 atoms): 223 s on 8 vCPUs (AMD EPYC 9755).", "the phases, bands and saddle relaxed again in LDA, in our DFT code, with steps from PET-MAD (95 atoms): 2,154 s on 8 vCPUs (AMD EPYC 9755).", "tighter LDA relaxations of the phases in our DFT code (95 atoms): 221 s on 8 vCPUs (AMD EPYC 9755).", "LDA single points in our DFT code, with a search for lower electronic states (95 atoms): 211 s on 8 vCPUs (AMD EPYC 9755).", "HSE06 single points in our DFT code, with a search for lower electronic states (95 atoms): 72 s on one H100."]}